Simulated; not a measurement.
{"formula": "Eu3US6", "space_group": "R-3", "property": "magnetic ordering temperature, exchange couplings and magnons", "method": {"name": "r²SCAN+U (U = 5.4 eV on Eu) linear response, with a classical Monte Carlo", "program": "The DFT code and UppASD 6.0.2", "known_error": "In our tests on seven compounds of Eu that r²SCAN makes ferromagnetic metals, its model ordered at 0.6 to 4.4 times the measured temperature, and found a lower order than ferromagnetism in the six that are really antiferromagnets."}, "notes": ["The spins are turned slightly, with all the electrons free to relax, and the energy is mapped on E = −Σ J e·e over pairs of unit vectors, so a positive J favours parallel spins.", "The response is on a k-mesh of 54 points, with 212 empty bands and a smearing of 0.05 eV.", "The Curie–Weiss temperature is much rougher than an ordering temperature, and can have the wrong sign where couplings compete.", "An element's sites are numbered as they come in the structure.", "The remaining notes are on the crystal's structure and ground state.", "r²SCAN can make the volume of a compound of divalent Eu 5% too small.", "A partly filled 5f shell has several states in r²SCAN, and a calculation can end in one that is up to 0.1 eV per atom above the lowest, with another gap and another ranking of the magnetic orders.", "The ground state's moments on uranium are the spins alone, without the orbital moments that spin–orbit coupling brings. The real moments on uranium, and their order, may be quite different, or they may vanish.", "r²SCAN+rVV10 can give a metal moments that are too large, or that the real one lacks, and can choose the wrong order."], "structure": {"cell": {"a": 11.731, "c": 13.833}, "sites": [["Eu", "18f", 0.0499, 0.2713, 0.201], ["U", "3a", 0, 0, 0], ["U", "3b", 0, 0, 0.5], ["S", "18f", 0.0222, 0.2005, 0.3993], ["S", "18f", 0.0323, 0.1911, 0.8861]], "relaxed_in": "r²SCAN+rVV10", "starting_structure": "a guess, made by putting other elements into another crystal's structure, and relaxing or resizing it with learned potentials"}, "values": {"curie_temperature_K": null}, "ground_state": {"method": "r²SCAN+rVV10", "program": "dft", "energy_above_hull_meV_per_atom": 38, "magnetic_order": "ferromagnetic"}, "notes_on_the_results": {"notes": ["Because of the f moments of U, none of the figures below is given as a value.", "In this calculation it is a metal. Its spins are Eu 6.81, U1 0.38 and U2 0.41 μB, within atomic spheres. The moment on S1 (0.11 μB) counts as induced, and not as a spin. Spin–orbit coupling is left out, and the functional describes the f moments of U badly, so what follows may be far from the truth.", "The chief couplings in meV, each with the first atom's number of such neighbours: Eu–U1 +4.52 (1 at 4.04 Å), +1.38 (1 at 5.23 Å); Eu–U2 +3.44 (1 at 4.17 Å); Eu–Eu +1.14 (2 at 4.25 Å), +3.61 (1 at 4.36 Å), +0.54 (2 at 5.02 Å).", "All of one atom's couplings add up to: Eu +18.3, U1 +35.3, U2 +21.7 meV. The model fades them out between 7 and 14 Å, and each sum is of the faded ones, though the chief couplings are given whole.", "In the model this order is stable against every small turn, so no spiral, canting or other order lies lower.", "In a classical Monte Carlo (UppASD) it orders at 62 K, against 85 K in mean field. Pairs with the small moments of U1 and U2 carry 65% of the couplings. Such moments change their size as they turn, which the model leaves out, so the temperatures are rough. The Curie–Weiss temperature is +37 K.", "Magnons, by UppASD's linear spin-wave theory without anisotropy: their band is 189 meV wide, and the stiffness D of ħω = Dq² is 27 meV Å². That is an exchange stiffness A of 0.82 pJ/m. The higher magnons would be broadened by the electrons' spin flips.", "The remaining notes are on the crystal's structure and ground state.", "r²SCAN puts europium's filled 4f states too high, which often closes a gap, and then makes its magnetic order unreliable. In that functional the crystal's electrons nearly fill whole bands, so the real one may well be a semiconductor. r²SCAN puts the filled 5f levels of uranium too high and the empty ones too low, which can close a gap, and then makes its magnetic order unreliable."]}, "run_times": {"this_property": ["r²SCAN+U single point (20 atoms, 32 k-points, spin-polarised, light settings): 72 s on 16 vCPUs (Intel Xeon).", "r²SCAN+U single point with exchange couplings (20 atoms, 54 k-points, spin-polarised): 23 min on 16 vCPUs (Intel Xeon).", "UppASD, classical Heisenberg Monte Carlo temperature scan with the model's ground state and spin waves (8 spins and 664 couplings per cell, supercells of some thousands of spins): 15 s on 16 vCPUs (Intel Xeon).", "Together these used 6.5 vCPU-hours."]}}